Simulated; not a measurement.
{"formula": "HfAgAu", "space_group": "I4mm", "property": "a calculation that gave no result", "of": {"calculation": "magnetocrystalline anisotropy", "settings": {"functional": "r2SCAN", "self-consistent": false}}, "method": {"name": "magnetocrystalline anisotropy, for the crystal as relaxed in r²SCAN", "program": "dft"}, "caution": "The crystal's structure or ground state is in some doubt; see the notes after the results.", "structure": {"cell": {"a": 3.534, "c": 8.813}, "sites": [["Hf", "2a", 0, 0, 0], ["Ag", "2a", 0, 0, 0.3274], ["Au", "2a", 0, 0, 0.6654]], "relaxed_in": "r²SCAN", "starting_structure": "a calculated one from the Open Quantum Materials Database"}, "ground_state": {"method": "r²SCAN", "program": "dft", "energy_above_hull_meV_per_atom": 75, "magnetic_order": "ferromagnetic", "kind_of_order_is_decided_in_this_method": false}, "notes_on_the_results": {"notes": ["The anisotropy is not settled, since the spins' response to spin–orbit coupling could not be solved.", "The remaining notes are on the crystal's structure and ground state.", "The magnetic order is undecided, since the lowest states are too close to rank with confidence. DFT often gives a metal weak moments that the real one lacks, so this one's may not be real."]}, "run_times": {"this_calculation": ["r²SCAN single point with force-theorem magnetic anisotropy, stopped by an error (3 atoms, 864 k-points, spin-polarised): 14 s on 16 vCPUs (AMD EPYC)."]}}